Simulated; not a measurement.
{"formula": "LaSi2", "space_group": "I4_1/amd", "property": "core-level binding energy in X-ray photoemission", "of": {"line": "La 3d5/2"}, "method": {"name": "HSE06 without the valence electrons' spin–orbit coupling, with a core electron lifted to the Fermi level on one atom in a supercell of 54 atoms, and the valence electrons relaxed (ΔSCF)", "program": "dft", "known_error": "In our tests without moments, this calculation in HSE06 put 15 measured lines of elements past Ti too low by 0.4 to 2.8 eV, so only differences between one element's crystals should be set against measurements."}, "notes": ["A real line of La is often split, since a hole can change the filling of the f shell or couple to it, and this gives only one energy for it.", "The energies are the calculation's own, with no measured line to set their scale. In the supercell, the DFT code's search for a lower state of the electrons was off. Satellites, vibrations and surfaces are left out."], "caution": "The crystal's structure or ground state is in some doubt; see the notes after the results.", "values": {"binding_energy_from_the_fermi_level_eV": 826.72, "counted_from": "the Fermi level"}, "structure": {"origin_choice": 2, "cell": {"a": 4.381, "c": 13.667}, "sites": [["La", "4a", 0, 0.75, 0.125], ["Si", "8e", 0, 0.25, 0.2897]], "relaxed_in": "r²SCAN", "starting_structure": "a calculated one from the Materials Project"}, "ground_state": {"method": "r²SCAN", "program": "dft", "energy_above_hull_meV_per_atom": 0, "magnetic_order": "none"}, "notes_on_the_results": {"notes": ["The remaining notes are on the crystal's structure and ground state.", "Learned potentials relaxed some other structures of this formula and put them higher, and DFT didn't calculate them, so one may still be lower."]}, "run_times": {"this_property": ["HSE06 single point (6 atoms, 243 k-points): 30 s on 16 vCPUs (AMD EPYC).", "HSE06 ΔSCF core-level binding energy from a ground state and a spin-polarised core-hole run (54 atoms, 3×3×3 k-mesh): 22 min on 32 vCPUs (AMD EPYC).", "r²SCAN single point (6 atoms, 243 k-points): 4 s on 4 vCPUs (AMD EPYC).", "r²SCAN ΔSCF core-level binding energy from a ground state and a spin-polarised core-hole run, with its SCF unconverged (54 atoms, 3×3×3 k-mesh): 4.0 min on 16 vCPUs (AMD EPYC).", "Together these used 13 vCPU-hours."]}}